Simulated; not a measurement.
{"material": "amorphous Hf₆₃Ta₃₇ oxide", "family": "amorphous high-κ oxides", "design": {"base": "Ta", "second": "Hf", "second_percent": 63, "third": null, "third_percent": 0, "fourth": null, "fourth_percent": 0, "nitrogen": 0}, "nominal_atomic_percent": {"Hf": 19.78, "O": 68.6, "Ta": 11.62}, "method": "One cell of this glass, which learned potentials quenched from the melt and DFT then relaxed. One cell's values scatter about the glass's. Springs kept the hot anions from pairing. So fast a quench leaves more disorder than a real glass has, and the composition may really crystallise or unmix. VASP then calculated the cells in r²SCAN+rVV10 at one k-point, without spin. A cell counts as relaxed if no force is over 0.15 eV/Å. A learned potential proposes how the ions follow a strain or a field, and directions in which it slides are pinned. That can leave one cell's modulus a fifth too high. The moduli are Voigt's averages, an upper bound. Neighbours are counted within 1.32 times the cation's usual distance to its three nearest anions, and their means are over the cations. The mean bond length averages each kind of bond's median. The formation energy is from the elements' crystals and molecules, whose runs had their own cutoff and k-meshes, with no correction. The electrons' responses are plain r²SCAN's. The spectrum is of independent electrons on a finer mesh, with the empty bands raised by HSE06's shift. Tauc's line is fitted where α is 30,000 to 200,000 per cm, and no gap is given where it ends well below the cells' lowest transitions. The index is at 633 nm, from ε∞ in a finite field, with that spectrum's dispersion.", "check_against_measurements": {"summary": "Against measurements on dense films and bulk glasses of oxides and oxynitrides, this method's mean error, and its root-mean-square error in a change, were: density 1% low and 5% (45 cases); Young's modulus 18% low and 21% (29 cases); index 1% high and 3% (34 cases); dielectric constant κ 3% low and 37% (76 cases); Tauc gap 13% low and 23% (31 cases, and 1 with no value). Over amorphous materials of all sorts, they were 1% high and 2% for 50 bond lengths, and 1% high and 13% for 53 coordination numbers. No formation energy or thermal conductivity was compared.", "properties": {"density": {"bar": "met", "least_change_taken_as_resolved": "12%"}, "Young's modulus": {"bar": "missed, with an error in a change of 21% (23% among films), against a bar of 11% and 64% for predicting no change", "least_change_taken_as_resolved": "26%"}, "refractive index": {"bar": "missed, with an error in a change of 4.1% among films, against a bar of 3.5% and 19% for predicting no change", "least_change_taken_as_resolved": "7%"}, "dielectric constant κ": {"bar": "missed, with an error in a change of 37% (45% among films), against a bar of 15% and 90% for predicting no change", "least_change_taken_as_resolved": "57%"}, "Tauc gap": {"bar": "missed, with an error in a change of 23%, against a bar of 9% and 39% for predicting no change", "least_change_taken_as_resolved": "26%"}, "mean bond length": {"bar": "missed, with an error in a change of 2.7% among films, against a bar of 2% and 22% for predicting no change", "least_change_taken_as_resolved": "4%"}, "mean coordination number": {"bar": "missed, with an error in a change of 13% (15% among films), against a bar of 10% and 69% for predicting no change", "least_change_taken_as_resolved": "17%"}}}, "atoms_in_the_cell": {"Hf": 20, "O": 70, "Ta": 12}, "density_g_per_cm3": 8.432, "youngs_modulus_gpa": 124.562, "mean_coordination": 6.125, "mean_bond_length_angstrom": 2.059, "formation_energy_ev_per_atom": -3.45, "bulk_modulus_gpa": 100.028, "shear_modulus_gpa": 48.188, "failures": [], "structure_from_the_learned_potential": {"cubic_cell_side_angstrom": 11.085, "positions_angstrom": {"Hf": [[6.235, 10.531, 4.659], [7.843, 7.605, 3.935], [9.03, 9.295, 8.818], [9.374, 4.21, 5.386], [0.076, 1.214, 6.005], [1.272, 3.573, 3.92], [3.476, 10.662, 0.64], [9.922, 4.256, 1.596], [7.144, 4.856, 8.085], [5.608, 2.412, 5.451], [6.976, 4.674, 3.252], [7.731, 1.397, 7.841], [2.894, 0.487, 3.552], [1.684, 0.016, 8.913], [9.97, 6.082, 8.934], [0.128, 1.227, 1.035], [4.46, 2.395, 9.21], [5.139, 5.097, 0.009], [8.239, 6.888, 0.401], [8.637, 10.112, 1.607]], "O": [[2.526, 10.077, 4.784], [6.515, 1.336, 3.615], [8.392, 0.101, 9.325], [1.326, 1.502, 4.449], [1.804, 0.371, 1.679], [6.706, 3.078, 7.129], [8.301, 3.047, 9.127], [8.562, 8.181, 2.085], [6.167, 9.088, 3.179], [0.411, 2.901, 2.082], [4.955, 9.606, 5.974], [3.792, 7.113, 1.586], [8.184, 5.745, 4.692], [7.136, 8.618, 5.544], [7.183, 0.264, 0.827], [9.764, 7.648, 7.635], [2.039, 9.7, 10.549], [0.325, 1.262, 10.026], [0.399, 3.472, 5.947], [7.853, 9.136, 10.866], [5.233, 3.606, 3.817], [0.832, 6.873, 9.427], [2.013, 5.254, 7.503], [9.867, 2.721, 0.168], [10.528, 9.97, 0.687], [3.271, 0.815, 9.907], [6.804, 9.125, 8.487], [3.659, 7.67, 4.574], [3.679, 4.606, 1.477], [3.428, 5.995, 10.281], [6.395, 6.379, 7.071], [1.479, 1.594, 7.472], [1.101, 7.517, 1.01], [7.592, 3.306, 4.751], [5.58, 4.297, 9.285], [4.11, 7.811, 7.405], [5.017, 9.839, 10.766], [8.19, 10.618, 3.643], [0.031, 10.436, 5.502], [2.593, 10.091, 7.547], [9.729, 8.021, 4.627], [2.819, 3.909, 5.253], [9.126, 4.943, 7.273], [10.435, 4.498, 3.722], [4.577, 2.846, 0.045], [9.826, 1.677, 7.659], [1.651, 5.437, 3.048], [8.425, 3.093, 2.385], [4.497, 0.823, 4.766], [0.001, 4.237, 8.99], [2.907, 2.649, 2.946], [6.9, 0.758, 6.117], [9.642, 0.785, 2.184], [4.125, 2.626, 7.07], [6.142, 4.064, 1.501], [6.042, 6.55, 3.361], [0.01, 9.758, 9.036], [9.582, 1.984, 4.963], [9.152, 9.997, 6.989], [6.043, 1.0, 9.084], [1.267, 4.841, 0.192], [4.401, 0.972, 1.849], [6.315, 6.599, 0.304], [9.757, 5.488, 11.068], [9.779, 7.852, 10.23], [8.381, 5.647, 2.055], [2.692, 3.462, 9.051], [1.16, 8.085, 6.271], [8.001, 6.132, 9.405], [3.676, 9.645, 2.422]], "Ta": [[6.647, 10.581, 10.315], [2.912, 8.858, 6.146], [0.438, 8.642, 10.746], [10.144, 2.665, 9.363], [10.446, 8.782, 6.111], [4.579, 7.976, 3.039], [2.269, 3.456, 6.944], [4.535, 2.89, 2.032], [1.942, 5.273, 9.46], [2.244, 5.943, 1.428], [8.378, 1.572, 3.539], [5.91, 8.216, 7.072]]}}, "structure_relaxed_by_dft": {"cubic_cell_side_angstrom": 11.056, "positions_angstrom": {"Hf": [[6.196, 10.522, 4.625], [7.828, 7.581, 3.916], [9.008, 9.29, 8.801], [9.356, 4.194, 5.374], [0.074, 1.213, 5.987], [1.282, 3.563, 3.901], [3.466, 10.61, 0.636], [9.907, 4.255, 1.595], [7.121, 4.845, 8.067], [5.574, 2.421, 5.433], [6.963, 4.657, 3.249], [7.718, 1.391, 7.804], [2.871, 0.471, 3.532], [1.698, 0.011, 8.895], [9.938, 6.06, 8.914], [0.122, 1.22, 1.029], [4.464, 2.391, 9.189], [5.129, 5.083, 0.026], [8.217, 6.883, 0.404], [8.612, 10.101, 1.594]], "O": [[2.497, 10.048, 4.787], [6.459, 1.366, 3.554], [8.384, 0.126, 9.315], [1.303, 1.492, 4.422], [1.795, 0.357, 1.667], [6.694, 3.071, 7.105], [8.261, 3.027, 9.112], [8.537, 8.174, 2.077], [6.161, 9.066, 3.156], [0.419, 2.891, 2.075], [4.939, 9.577, 5.95], [3.787, 7.122, 1.56], [8.165, 5.713, 4.683], [7.119, 8.594, 5.521], [7.156, 0.273, 0.825], [9.724, 7.634, 7.618], [2.045, 9.656, 10.51], [0.33, 1.255, 9.999], [0.413, 3.463, 5.934], [7.852, 9.123, 10.837], [5.213, 3.632, 3.821], [0.829, 6.864, 9.414], [2.007, 5.247, 7.486], [9.839, 2.717, 0.179], [10.496, 9.96, 0.665], [3.279, 0.811, 9.9], [6.783, 9.125, 8.477], [3.639, 7.635, 4.565], [3.69, 4.601, 1.503], [3.408, 5.974, 10.281], [6.39, 6.359, 7.035], [1.484, 1.582, 7.45], [1.085, 7.496, 1.022], [7.567, 3.28, 4.744], [5.556, 4.293, 9.258], [4.101, 7.774, 7.387], [5.011, 9.78, 10.752], [8.157, 10.609, 3.641], [0.027, 10.405, 5.494], [2.605, 10.058, 7.533], [9.707, 7.99, 4.597], [2.847, 3.869, 5.233], [9.109, 4.917, 7.269], [10.413, 4.48, 3.712], [4.559, 2.859, 0.05], [9.799, 1.678, 7.624], [1.661, 5.43, 3.057], [8.403, 3.105, 2.381], [4.477, 0.821, 4.743], [0.007, 4.218, 8.974], [2.901, 2.627, 2.931], [6.882, 0.772, 6.064], [9.608, 0.794, 2.183], [4.124, 2.608, 7.069], [6.147, 4.044, 1.491], [6.024, 6.53, 3.357], [0.02, 9.731, 8.988], [9.565, 1.994, 4.946], [9.095, 9.986, 6.967], [6.022, 0.987, 9.041], [1.256, 4.815, 0.213], [4.387, 0.957, 1.815], [6.295, 6.599, 0.321], [9.733, 5.473, 11.027], [9.745, 7.828, 10.199], [8.372, 5.651, 2.059], [2.682, 3.444, 9.033], [1.143, 8.05, 6.269], [7.969, 6.114, 9.387], [3.669, 9.634, 2.451]], "Ta": [[6.621, 10.553, 10.275], [2.9, 8.814, 6.129], [0.438, 8.603, 10.701], [10.108, 2.647, 9.348], [10.406, 8.754, 6.095], [4.578, 7.944, 3.035], [2.264, 3.447, 6.925], [4.545, 2.867, 2.038], [1.931, 5.24, 9.446], [2.247, 5.934, 1.429], [8.341, 1.576, 3.532], [5.903, 8.201, 7.052]]}}, "run_times": ["melt and quench on the learned potential PET-MAD-S 1.6 (with VASP's single points, to correct its pressure), 3 runs (102 atoms): 7,140 to 12,522 s each on 4 vCPUs (AMD EPYC).", "r²SCAN+rVV10 relaxation in VASP, 6 runs (102 atoms): 361 to 688 s each on 16 vCPUs (AMD EPYC, Intel Xeon).", "r²SCAN response to a field in VASP, 4 runs (102 atoms): 1,152 to 4,706 s each on 16 vCPUs (AMD EPYC, Intel Xeon).", "r²SCAN+rVV10 force constants in VASP, 4 runs (102 atoms): 491 to 785 s each on 16 vCPUs (AMD EPYC, Intel Xeon).", "r²SCAN+rVV10 elastic constants in VASP, 6 runs (102 atoms): 1,075 to 1,514 s each on 16 vCPUs (AMD EPYC, Intel Xeon).", "HSE06 levels in VASP, 4 runs (102 atoms): 180 to 518 s each on 16 vCPUs (AMD EPYC, Intel Xeon).", "r²SCAN optical spectrum in VASP, 4 runs (102 atoms): 458 to 1,130 s each on 16 vCPUs (AMD EPYC, Intel Xeon).", "melt and quench on the learned potential PET-MAD-S 1.6, 3 runs (102 atoms): 5,418 to 5,987 s each on 4 vCPUs (Intel Xeon)."]}